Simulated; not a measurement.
{"formula": "SrRuIr2Ga4", "space_group": "R-3m", "property": "electric field gradients and quadrupole couplings", "method": {"name": "r²SCAN", "program": "dft", "known_error": "These runs use's own PAW data, which differ from the ground state's."}, "notes": ["The gradients are for atoms at rest. Vzz is the tensor's principal value of largest size. A coupling is the size of eQVzz/h, for the isotope's tabulated quadrupole moment Q (Stone, IAEA, INDC(NDS)-0833, 2021). A site's number counts its element's sites in the structure's order.", "Spin–orbit coupling is left out, which can move the gradients at and beside Ir. In our tests it moved some heavy elements' by next to nothing, and Bi's in Bi₂Se₃ by over half."], "caution": "Some of these results are doubtful; see the notes after them.", "structure": {"cell": {"a": 4.212, "c": 27.597}, "sites": [["Sr", "3a", 0, 0, 0], ["Ru", "3b", 0, 0, 0.5], ["Ir", "6c", 0, 0, 0.2333], ["Ga", "6c", 0, 0, 0.1345], ["Ga", "6c", 0, 0, 0.4088]], "relaxed_in": "r²SCAN", "starting_structure": "a calculated one from the Alexandria database"}, "values": {"sites": {"Sr": {"Vzz_1e21_V_per_m2": -2.08, "asymmetry": 0.0, "isotope": "87Sr", "quadrupole_coupling_size_MHz": 15.4, "highest_NQR_line_MHz": 2.56}, "Ru": {"Vzz_1e21_V_per_m2": -3.02, "asymmetry": 0.0, "isotope": "101Ru", "quadrupole_coupling_size_MHz": 33.6, "highest_NQR_line_MHz": 10.1}, "Ir": {"Vzz_1e21_V_per_m2": -1.11, "asymmetry": 0.0, "Vzz_axis": "along c (towards a neighbouring Ga)", "isotope": "191Ir", "quadrupole_coupling_size_MHz": 22.0, "highest_NQR_line_MHz": 11.0}, "Ga1": {"Vzz_1e21_V_per_m2": 5.55, "asymmetry": 0.0, "isotope": "69Ga", "quadrupole_coupling_size_MHz": 23.0, "highest_NQR_line_MHz": 11.5}, "Ga2": {"Vzz_1e21_V_per_m2": 4.64, "asymmetry": 0.0, "isotope": "69Ga", "quadrupole_coupling_size_MHz": 19.2, "highest_NQR_line_MHz": 9.59}}}, "ground_state": {"method": "r²SCAN", "program": "dft", "energy_above_hull_meV_per_atom": 68, "magnetic_order": "none"}, "notes_on_the_results": {"notes": ["By Löwdin's projections in the DFT code, Ir's d orbitals hold 8.11 electrons, and dxy + dx²−y² − (dxz + dyz)/2 − dz² is −0.02, with z along the axis of Vzz. These counts move charge from anions to cations, so they compare only between sites with like neighbours, and to about 0.03 electron. A positive imbalance makes Vzz more positive, but uneven p orbitals, which aren't counted, often outweigh it.", "The gradient at Ir is less sure than the known error says.", "At Sr, Ru, Ga1 and Ga2, a coarser mesh of k-points may change the gradient by up to a quarter, or by 0.04 × 10²¹ V/m² where it is small."]}, "run_times": {"this_property": ["r²SCAN single point with electric field gradients (8 atoms, 3,267 k-points): 88 s on 4 vCPUs (Intel Xeon).", "r²SCAN single point with electric field gradients on a coarser k-mesh as a check (8 atoms, 1,350 k-points): 28 s on 4 vCPUs (Intel Xeon).", "r²SCAN single point (8 atoms, 722 k-points): 23 s on 4 vCPUs (AMD EPYC).", "Together these used 9.3 vCPU-minutes."]}}